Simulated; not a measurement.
{"formula": "LaScTe2", "space_group": "R-3m", "property": "relaxed structure and formation energy", "method": {"name": "r²SCAN+rVV10", "program": "dft"}, "notes": ["A learned potential took the relaxation's first steps, and DFT finished it. No distortion of lower symmetry was looked for, except any that an order of spins or orbitals brings, so the crystal may be unstable against one.", "The values with spin–orbit coupling rest on a further run, with no atom moved. All the others leave it out.", "The hull is built from a list of measured and predicted phases of these elements, in the same method. Most of those were relaxed by a learned potential and then loosely by DFT, which in a few left the potential's cell as it was.", "In our tests the cohesive energies of 22 transition metals missed by 0.4 eV per atom on average, and a compound carries its elements' errors in proportion.", "The states at the Fermi level are averaged over about 0.1 eV.", "The formation energy is relative to double hcp La, hcp Sc (ferromagnetic in r²SCAN+rVV10, unlike the real metal; the moments lower that metal by about 40 meV per Sc atom) and trigonal Te.", "Our list of phases has no other structure of this formula, so none was compared."], "values": {"formation_energy_eV_per_atom": -1.553, "energy_above_hull_meV_per_atom": 50, "cohesive_energy_eV_per_atom": 4.92, "band_gap_eV": 0.0, "states_at_fermi_level_per_eV_per_atom": 0.67, "unenhanced_sommerfeld_coefficient_mJ_per_K2_per_mol_of_atoms": 1.59, "density_g_per_cm3": 6.25, "volume_Å3_per_atom": 29.18, "magnetic_order": "none", "formation_energy_with_spin_orbit_eV_per_atom": -1.544, "band_gap_with_spin_orbit_eV": 0.0, "states_at_fermi_level_with_spin_orbit_per_eV_per_atom": 0.67, "dimensions_of_bonding": 3, "is_polar": false, "nearest_neighbours_Å": {"Sc–Te": 2.95, "La–Te": 3.22}, "neighbours": {"La": "6 Te at 3.22 Å [LaTe₆ octahedron, angles 84 to 96°]", "Sc": "6 Te at 2.95 Å [ScTe₆ octahedron, angles 86 to 94°]", "Te": "3 Sc at 2.95 Å and 3 La at 3.22 Å"}, "lowest_mixture_of_other_formulas": [{"formula": "LaTe", "space_group": "Fm-3m", "share_of_atoms": 0.5, "formation_energy_eV_per_atom": -1.842, "structure_is_from": "the Materials Project"}, {"formula": "ScTe", "space_group": "P6_3/mmc", "share_of_atoms": 0.5, "formation_energy_eV_per_atom": -1.363, "structure_is_from": "the Materials Project"}], "energy_above_that_mixture_meV_per_atom": 50}, "structure": {"cell": {"a": 4.305, "c": 21.82}, "sites": [["La", "3a", 0, 0, 0], ["Sc", "3b", 0, 0, 0.5], ["Te", "6c", 0, 0, 0.2395]], "relaxed_in": "r²SCAN+rVV10", "before_relaxation": {"source": "a calculated one from the Alexandria database", "space_group": "R-3m", "cell": {"a": 4.336, "c": 21.768}, "sites": [["La", "3a", 0, 0, 0], ["Sc", "3b", 0, 0, 0.5], ["Te", "6c", 0, 0, 0.2397]]}}, "notes_on_the_results": {"notes": ["Through its 6 Te, La shares edges with 6 La and 6 Sc, and corners with 6 Sc. Through its 6 Te, Sc shares edges with 6 La and 6 Sc, and corners with 6 La.", "No lower state came from starting with parallel or opposed spins."], "on_the_method": {"known_error": "On compounds with a large volume per atom in our tests, it missed measured formation enthalpies by 0.06 eV per atom and volumes by 1.7% on average. Its competing phases and elements may have used any of our builds. Put on one zero, their energies agreed within 0.13 meV per atom in nine of ten, but about one magnetic run in fifty ended in another state."}}, "run_times": {"relaxation_and_ground_state": ["The learned potential PET-MAD, first guess at the structure, which DFT may not use (4 atoms): 14 s on 4 vCPUs (Intel Xeon).", "r²SCAN+rVV10 single point, 6 runs: from 7 s (4 atoms, 108 k-points, spin-polarised) to 16 s (8 atoms, 128 k-points, spin-polarised, light settings) on 4 vCPUs (Intel Xeon), summing to 68 s.", "r²SCAN+rVV10 single point, 2 runs (8 atoms, 128 k-points, spin-polarised, light settings): 12 to 23 s each on 16 vCPUs (Intel Xeon).", "r²SCAN+rVV10 relaxation (4 atoms, 392 k-points, 5 steps): 19 s on 4 vCPUs (Intel Xeon).", "r²SCAN+rVV10 relaxation (4 atoms, 2,025 k-points, 6 steps): 33 s on 16 vCPUs (Intel Xeon).", "r²SCAN+rVV10 single point with band energies (4 atoms, 400 k-points, bands at 229 k-points): 19 s on 4 vCPUs (Intel Xeon).", "r²SCAN+rVV10 single point with density of states (4 atoms, 1,323 k-points): 24 s on 4 vCPUs (Intel Xeon).", "r²SCAN+rVV10+SOC single point with density of states (4 atoms, 1,323 k-points): 14 s on 16 vCPUs (Intel Xeon).", "Together these used 31 vCPU-minutes."]}}